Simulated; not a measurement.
{"series": "The ions of MBr(CO)2, in the gas", "what_changes": "the central atom, M", "about": "These values are gathered from the members' own records, and the series may have further members that aren't given here. A pair of members is compared in the methods that have both. The methods disagree on it if two put it in opposite orders, each by more than any stated margin, and it's otherwise too close to tell if one is within that margin. Signs are counted likewise. A percentage is null where the mean size is within the margin. Agreement between methods doesn't show that they're right.", "quantities": [{"quantity": "the vertical ionisation energy, in eV", "methods_and_checks": ["Single points in PySCF, in a triple-zeta basis with diffuse functions (quadruple zeta for CCSD(T)), on ωB97X-D3(BJ) structures, with a shared spin–orbit shift and, unless the value is vertical, zero-point energy. A member may never have been made. The check that follows covers only the members that are marked as within it. On 24 measured vertical ionisation energies of transition metals' compounds (d⁰ and d¹⁰ halides and oxides, metallocenes and two carbonyls), ωB97M-V is off by a mean of 0.22 eV (2.3%), which passes the limit of 5% that was set beforehand, as do its trends."], "members": [{"member": "MoBr(CO)2", "note": "The methods disagree on the spin of MoBr(CO)2: the doublet is lower in B2GP-PLYP-D3(BJ), by up to 0.06 eV. The relaxed MoBr(CO)2 is taken as the quartet in every method.", "ωB97M-V": 8.4, "PBE0-D3(BJ)": 8.44, "r²SCAN-D4": 8.41, "B2GP-PLYP-D3(BJ)": 8.47, "CCSD(T)": 8.39}, {"member": "MnBr(CO)2", "note": "In the reference determinant of B2GP-PLYP-D3(BJ), MnBr(CO)2 is a mixture of spins (⟨S²⟩ is 6.58, against 6.00 for a pure quintet), which makes B2GP-PLYP-D3(BJ) less sure.", "ωB97M-V": 7.48, "PBE0-D3(BJ)": 7.63, "r²SCAN-D4": 7.78, "B2GP-PLYP-D3(BJ)": 7.2, "CCSD(T)": 7.21}, {"member": "FeBr(CO)2", "note": "The methods disagree on the spin of FeBr(CO)2: the doublet is lower in r²SCAN-D4 and B2GP-PLYP-D3(BJ), by up to 0.14 eV. The relaxed FeBr(CO)2 is taken as the quartet in every method. In the reference determinant of B2GP-PLYP-D3(BJ), FeBr(CO)2 is a mixture of spins (⟨S²⟩ is 4.08, against 3.75 for a pure quartet), which makes B2GP-PLYP-D3(BJ) less sure.", "ωB97M-V": 8.2, "PBE0-D3(BJ)": 8.25, "r²SCAN-D4": 8.42, "B2GP-PLYP-D3(BJ)": 8.19, "CCSD(T)": 8.08}, {"member": "RuBr(CO)2", "ωB97M-V": 9.29, "PBE0-D3(BJ)": 9.25, "r²SCAN-D4": 9.23, "B2GP-PLYP-D3(BJ)": 9.34, "CCSD(T)": 9.35}, {"member": "CoBr(CO)2", "ωB97M-V": 8.87, "PBE0-D3(BJ)": 8.88, "r²SCAN-D4": 9.0, "B2GP-PLYP-D3(BJ)": 9.38, "CCSD(T)": 8.92}, {"member": "RhBr(CO)2", "ωB97M-V": 9.37, "PBE0-D3(BJ)": 9.34, "r²SCAN-D4": 9.29, "B2GP-PLYP-D3(BJ)": 9.58, "CCSD(T)": 9.49}, {"member": "IrBr(CO)2", "ωB97M-V": 9.39, "PBE0-D3(BJ)": 9.41, "r²SCAN-D4": 9.41, "B2GP-PLYP-D3(BJ)": 9.63, "CCSD(T)": 9.56}, {"member": "PtBr(CO)2", "ωB97M-V": 8.64, "PBE0-D3(BJ)": 8.62, "r²SCAN-D4": 8.61, "B2GP-PLYP-D3(BJ)": 8.56, "CCSD(T)": 8.5}], "agreement": {"margin": 0.05, "all methods": {"on_each_member's_sign": {"agree": 8, "disagree": 0}, "on_each_pair's_order": {"agree": 25, "disagree": 0, "too_close_to_tell": 3}}, "PBE0-D3(BJ) against ωB97M-V": {"on_each_member's_sign": {"agree": 8, "disagree": 0}, "on_each_pair's_order": {"agree": 27, "disagree": 0, "too_close_to_tell": 1}, "mean_difference": 0.0225, "mean_absolute_difference_as_percent_of_the_mean_size": 0.5, "mean_absolute_difference_in_changes_between_members_as_percent_of_their_mean_size": 8.7}, "r²SCAN-D4 against ωB97M-V": {"on_each_member's_sign": {"agree": 8, "disagree": 0}, "on_each_pair's_order": {"agree": 26, "disagree": 0, "too_close_to_tell": 2}, "mean_difference": 0.0638, "mean_absolute_difference_as_percent_of_the_mean_size": 1.2, "mean_absolute_difference_in_changes_between_members_as_percent_of_their_mean_size": 20.6}, "B2GP-PLYP-D3(BJ) against ωB97M-V": {"on_each_member's_sign": {"agree": 8, "disagree": 0}, "on_each_pair's_order": {"agree": 26, "disagree": 0, "too_close_to_tell": 2}, "mean_difference": 0.0888, "mean_absolute_difference_as_percent_of_the_mean_size": 2.1, "mean_absolute_difference_in_changes_between_members_as_percent_of_their_mean_size": 35.3}, "CCSD(T) against ωB97M-V": {"on_each_member's_sign": {"agree": 8, "disagree": 0}, "on_each_pair's_order": {"agree": 27, "disagree": 0, "too_close_to_tell": 1}, "mean_difference": -0.0175, "mean_absolute_difference_as_percent_of_the_mean_size": 1.3, "mean_absolute_difference_in_changes_between_members_as_percent_of_their_mean_size": 22.5}}}, {"quantity": "the adiabatic ionisation energy, in eV", "methods_and_checks": ["Single points in PySCF, in a triple-zeta basis with diffuse functions (quadruple zeta for CCSD(T)), on ωB97X-D3(BJ) structures, with a shared spin–orbit shift and, unless the value is vertical, zero-point energy. A member may never have been made. Each ion has the lowest form that any start reached. Other isomers weren't searched for, and may lie lower. The check that follows covers only the members that are marked as within it. On 23 measured adiabatic ionisation energies of transition metals' compounds (small oxides, carbonyls, Cp compounds and three monofluorides), ωB97M-V is off by a mean of 0.22 eV (2.9%), which passes the limit of 5% that was set beforehand, as do its trends."], "members": [{"member": "MoBr(CO)2", "note": "The methods disagree on the spin of MoBr(CO)2: the doublet is lower in B2GP-PLYP-D3(BJ), by up to 0.06 eV. The relaxed MoBr(CO)2 is taken as the quartet in every method. The quintet of MoBr(CO)2⁺ lies too close to its triplet to be sure of its spin.", "ωB97M-V": 7.76, "PBE0-D3(BJ)": 7.84, "r²SCAN-D4": 7.82, "B2GP-PLYP-D3(BJ)": 7.78, "CCSD(T)": 7.84}, {"member": "MnBr(CO)2", "note": "In the reference determinant of B2GP-PLYP-D3(BJ), MnBr(CO)2 is a mixture of spins (⟨S²⟩ is 6.58, against 6.00 for a pure quintet), which makes B2GP-PLYP-D3(BJ) less sure.", "ωB97M-V": 6.92, "PBE0-D3(BJ)": 7.17, "r²SCAN-D4": 7.47, "B2GP-PLYP-D3(BJ)": 6.68, "CCSD(T)": 6.77}, {"member": "FeBr(CO)2", "note": "The methods disagree on the spin of FeBr(CO)2: the doublet is lower in r²SCAN-D4 and B2GP-PLYP-D3(BJ), by up to 0.14 eV. The relaxed FeBr(CO)2 is taken as the quartet in every method. In the reference determinant of B2GP-PLYP-D3(BJ), FeBr(CO)2 is a mixture of spins (⟨S²⟩ is 4.08, against 3.75 for a pure quartet), which makes B2GP-PLYP-D3(BJ) less sure.", "ωB97M-V": 7.72, "PBE0-D3(BJ)": 7.86, "r²SCAN-D4": 8.21, "B2GP-PLYP-D3(BJ)": 7.76, "CCSD(T)": 7.71}, {"member": "RuBr(CO)2", "ωB97M-V": 8.58, "PBE0-D3(BJ)": 8.7, "r²SCAN-D4": 8.73, "B2GP-PLYP-D3(BJ)": 8.71, "CCSD(T)": 8.65}, {"member": "CoBr(CO)2", "ωB97M-V": 8.44, "PBE0-D3(BJ)": 8.58, "r²SCAN-D4": 8.99, "B2GP-PLYP-D3(BJ)": 8.99, "CCSD(T)": 8.63}, {"member": "RhBr(CO)2", "ωB97M-V": 9.04, "PBE0-D3(BJ)": 9.11, "r²SCAN-D4": 9.16, "B2GP-PLYP-D3(BJ)": 9.42, "CCSD(T)": 9.22}, {"member": "IrBr(CO)2", "ωB97M-V": 9.14, "PBE0-D3(BJ)": 9.24, "r²SCAN-D4": 9.26, "B2GP-PLYP-D3(BJ)": 9.48, "CCSD(T)": 9.36}, {"member": "PtBr(CO)2", "ωB97M-V": 8.36, "PBE0-D3(BJ)": 8.37, "r²SCAN-D4": 8.42, "B2GP-PLYP-D3(BJ)": 8.32, "CCSD(T)": 8.3}], "agreement": {"margin": 0.05, "all methods": {"on_each_member's_sign": {"agree": 8, "disagree": 0}, "on_each_pair's_order": {"agree": 26, "disagree": 2}}, "PBE0-D3(BJ) against ωB97M-V": {"on_each_member's_sign": {"agree": 8, "disagree": 0}, "on_each_pair's_order": {"agree": 27, "disagree": 0, "too_close_to_tell": 1}, "mean_difference": 0.114, "mean_absolute_difference_as_percent_of_the_mean_size": 1.4, "mean_absolute_difference_in_changes_between_members_as_percent_of_their_mean_size": 9.0}, "r²SCAN-D4 against ωB97M-V": {"on_each_member's_sign": {"agree": 8, "disagree": 0}, "on_each_pair's_order": {"agree": 26, "disagree": 1, "too_close_to_tell": 1}, "mean_difference": 0.263, "mean_absolute_difference_as_percent_of_the_mean_size": 3.2, "mean_absolute_difference_in_changes_between_members_as_percent_of_their_mean_size": 28.4}, "B2GP-PLYP-D3(BJ) against ωB97M-V": {"on_each_member's_sign": {"agree": 8, "disagree": 0}, "on_each_pair's_order": {"agree": 26, "disagree": 1, "too_close_to_tell": 1}, "mean_difference": 0.148, "mean_absolute_difference_as_percent_of_the_mean_size": 2.6, "mean_absolute_difference_in_changes_between_members_as_percent_of_their_mean_size": 35.2}, "CCSD(T) against ωB97M-V": {"on_each_member's_sign": {"agree": 8, "disagree": 0}, "on_each_pair's_order": {"agree": 26, "disagree": 0, "too_close_to_tell": 2}, "mean_difference": 0.065, "mean_absolute_difference_as_percent_of_the_mean_size": 1.5, "mean_absolute_difference_in_changes_between_members_as_percent_of_their_mean_size": 17.9}}}, {"quantity": "the adiabatic electron affinity, in eV", "methods_and_checks": ["Single points in PySCF, in a triple-zeta basis with diffuse functions (quadruple zeta for CCSD(T)), on ωB97X-D3(BJ) structures, with a shared spin–orbit shift and, unless the value is vertical, zero-point energy. A member may never have been made. Each ion has the lowest form that any start reached. Other isomers weren't searched for, and may lie lower. The check that follows covers only the members that are marked as within it. On 36 measured adiabatic electron affinities of transition metals' compounds (mostly oxides and carbonyls, with only two halides), ωB97M-V is off by a mean of 0.20 eV (9.8%), which passes the limit of 12% that was set beforehand, as do its trends."], "members": [{"member": "MoBr(CO)2", "note": "The methods disagree on the spin of MoBr(CO)2: the doublet is lower in B2GP-PLYP-D3(BJ), by up to 0.06 eV. The relaxed MoBr(CO)2 is taken as the quartet in every method.", "ωB97M-V": 2.33, "PBE0-D3(BJ)": 2.5, "r²SCAN-D4": 2.59, "B2GP-PLYP-D3(BJ)": 2.74, "CCSD(T)": 2.62}, {"member": "MnBr(CO)2", "note": "The methods disagree on the spin of MnBr(CO)2⁻: the doublet is lower in r²SCAN-D4, by up to 0.06 eV. The relaxed MnBr(CO)2⁻ is taken as the quartet in every method. In the reference determinant of B2GP-PLYP-D3(BJ), MnBr(CO)2 is a mixture of spins (⟨S²⟩ is 6.58, against 6.00 for a pure quintet), which makes B2GP-PLYP-D3(BJ) less sure. Its own record has more doubts.", "ωB97M-V": 1.62, "PBE0-D3(BJ)": 1.81, "r²SCAN-D4": 2.1, "B2GP-PLYP-D3(BJ)": 1.58, "CCSD(T)": 1.78}, {"member": "FeBr(CO)2", "note": "The methods disagree on the spin of FeBr(CO)2: the doublet is lower in r²SCAN-D4 and B2GP-PLYP-D3(BJ), by up to 0.14 eV. The relaxed FeBr(CO)2 is taken as the quartet in every method. ωB97M-V is 0.41 eV from CCSD(T) for this value, so the main value is unsure. Its own record has more doubts.", "ωB97M-V": 1.86, "PBE0-D3(BJ)": 2.1, "r²SCAN-D4": 2.57, "B2GP-PLYP-D3(BJ)": 1.96, "CCSD(T)": 2.27}, {"member": "RuBr(CO)2", "note": "ωB97M-V is 0.40 eV from CCSD(T) for this value, so the main value is unsure.", "ωB97M-V": 2.56, "PBE0-D3(BJ)": 2.64, "r²SCAN-D4": 2.73, "B2GP-PLYP-D3(BJ)": 3.16, "CCSD(T)": 2.96}, {"member": "CoBr(CO)2", "note": "ωB97M-V is 0.51 eV from CCSD(T) for this value, so the main value is unsure. In ωB97M-V, CoBr(CO)2⁻ is a mixture of spins (⟨S²⟩ is 1.01, against 0.75 for a pure doublet), and no energy is corrected for that.", "ωB97M-V": 1.57, "PBE0-D3(BJ)": 1.79, "r²SCAN-D4": 2.24, "B2GP-PLYP-D3(BJ)": 1.46, "CCSD(T)": 2.09}, {"member": "RhBr(CO)2", "ωB97M-V": 2.25, "PBE0-D3(BJ)": 2.32, "r²SCAN-D4": 2.42, "B2GP-PLYP-D3(BJ)": 2.5, "CCSD(T)": 2.37}, {"member": "IrBr(CO)2", "ωB97M-V": 2.1, "PBE0-D3(BJ)": 2.14, "r²SCAN-D4": 2.21, "B2GP-PLYP-D3(BJ)": 2.22, "CCSD(T)": 2.15}, {"member": "PtBr(CO)2", "ωB97M-V": 3.07, "PBE0-D3(BJ)": 3.14, "r²SCAN-D4": 3.21, "B2GP-PLYP-D3(BJ)": 3.36, "CCSD(T)": 3.22}], "agreement": {"margin": 0.05, "all methods": {"on_each_member's_sign": {"agree": 8, "disagree": 0}, "on_each_pair's_order": {"agree": 23, "disagree": 3, "too_close_to_tell": 2}}, "PBE0-D3(BJ) against ωB97M-V": {"on_each_member's_sign": {"agree": 8, "disagree": 0}, "on_each_pair's_order": {"agree": 26, "disagree": 0, "too_close_to_tell": 2}, "mean_difference": 0.135, "mean_absolute_difference_as_percent_of_the_mean_size": 6.2, "mean_absolute_difference_in_changes_between_members_as_percent_of_their_mean_size": 15.5}, "r²SCAN-D4 against ωB97M-V": {"on_each_member's_sign": {"agree": 8, "disagree": 0}, "on_each_pair's_order": {"agree": 23, "disagree": 2, "too_close_to_tell": 3}, "mean_difference": 0.339, "mean_absolute_difference_as_percent_of_the_mean_size": 15.6, "mean_absolute_difference_in_changes_between_members_as_percent_of_their_mean_size": 47.0}, "B2GP-PLYP-D3(BJ) against ωB97M-V": {"on_each_member's_sign": {"agree": 8, "disagree": 0}, "on_each_pair's_order": {"agree": 27, "disagree": 0, "too_close_to_tell": 1}, "mean_difference": 0.203, "mean_absolute_difference_as_percent_of_the_mean_size": 11.1, "mean_absolute_difference_in_changes_between_members_as_percent_of_their_mean_size": 47.3}, "CCSD(T) against ωB97M-V": {"on_each_member's_sign": {"agree": 8, "disagree": 0}, "on_each_pair's_order": {"agree": 26, "disagree": 1, "too_close_to_tell": 1}, "mean_difference": 0.262, "mean_absolute_difference_as_percent_of_the_mean_size": 12.1, "mean_absolute_difference_in_changes_between_members_as_percent_of_their_mean_size": 33.5}}}, {"quantity": "the peak of the total cross section for ionisation by electrons, in Å²", "methods_and_checks": ["The binary-encounter-Bethe (BEB) model, on PySCF's Hartree–Fock orbitals with its threshold moved to DFT's ionisation energy, or on G₀W₀'s levels from ωB97X-D3(BJ). Both have core potentials beyond Ne. On 1 measured peak cross section of a transition metal's compound, BEB on Hartree–Fock's levels is off by 0.30 Å² (2.0%), but that is too few to judge."], "members": [{"member": "MoBr(CO)2", "note": "The methods disagree on the spin of MoBr(CO)2: the doublet is lower in B2GP-PLYP-D3(BJ), by up to 0.06 eV. The relaxed MoBr(CO)2 is taken as the quartet in every method.", "BEB on Hartree–Fock's levels": 13.6, "BEB on G₀W₀'s levels": 15.9}, {"member": "MnBr(CO)2", "note": "In the reference determinant of B2GP-PLYP-D3(BJ), MnBr(CO)2 is a mixture of spins (⟨S²⟩ is 6.58, against 6.00 for a pure quintet), which makes B2GP-PLYP-D3(BJ) less sure.", "BEB on Hartree–Fock's levels": 11.9, "BEB on G₀W₀'s levels": 14.1}, {"member": "FeBr(CO)2", "note": "The methods disagree on the spin of FeBr(CO)2: the doublet is lower in r²SCAN-D4 and B2GP-PLYP-D3(BJ), by up to 0.14 eV. The relaxed FeBr(CO)2 is taken as the quartet in every method. In the reference determinant of B2GP-PLYP-D3(BJ), FeBr(CO)2 is a mixture of spins (⟨S²⟩ is 4.08, against 3.75 for a pure quartet), which makes B2GP-PLYP-D3(BJ) less sure.", "BEB on Hartree–Fock's levels": 11.7, "BEB on G₀W₀'s levels": 14.0}, {"member": "RuBr(CO)2", "BEB on Hartree–Fock's levels": 13.5, "BEB on G₀W₀'s levels": 15.8}, {"member": "CoBr(CO)2", "BEB on Hartree–Fock's levels": 11.7, "BEB on G₀W₀'s levels": 13.5}, {"member": "RhBr(CO)2", "BEB on Hartree–Fock's levels": 13.8, "BEB on G₀W₀'s levels": 15.9}, {"member": "IrBr(CO)2", "BEB on Hartree–Fock's levels": 13.9, "BEB on G₀W₀'s levels": 16.0}, {"member": "PtBr(CO)2", "BEB on Hartree–Fock's levels": 14.0, "BEB on G₀W₀'s levels": 16.5}], "agreement": {"BEB on G₀W₀'s levels against BEB on Hartree–Fock's levels": {"on_each_member's_sign": {"agree": 8, "disagree": 0}, "on_each_pair's_order": {"agree": 26, "disagree": 0, "too_close_to_tell": 2}, "mean_difference": 2.2, "mean_absolute_difference_as_percent_of_the_mean_size": 16.9, "mean_absolute_difference_in_changes_between_members_as_percent_of_their_mean_size": 20.1}}}, {"quantity": "the mean static electronic polarisability, in Å³", "methods_and_checks": ["ωB97M-V without its VV10 term, in PySCF, with all electrons in x2c-TZVPPall and diffuse functions. The polarisability is the electronic part alone, from the dipole in small static fields. The check that follows covers only the members that are marked as within it. On 16 measured polarisabilities (of hydrides, halides, three metallocenes and OsO4), ωB97M-V is off by a mean of 0.31 Å³ (3.6%), which passes the limit of 6% that was set beforehand, as do its trends."], "members": [{"member": "MoBr(CO)2", "note": "The methods disagree on the spin of MoBr(CO)2: the doublet is lower in B2GP-PLYP-D3(BJ), by up to 0.06 eV. The relaxed MoBr(CO)2 is taken as the quartet in every method.", "ωB97M-V": 14.8}, {"member": "MnBr(CO)2", "note": "In the reference determinant of B2GP-PLYP-D3(BJ), MnBr(CO)2 is a mixture of spins (⟨S²⟩ is 6.58, against 6.00 for a pure quintet), which makes B2GP-PLYP-D3(BJ) less sure.", "ωB97M-V": 14.0}, {"member": "FeBr(CO)2", "note": "The methods disagree on the spin of FeBr(CO)2: the doublet is lower in r²SCAN-D4 and B2GP-PLYP-D3(BJ), by up to 0.14 eV. The relaxed FeBr(CO)2 is taken as the quartet in every method. In the reference determinant of B2GP-PLYP-D3(BJ), FeBr(CO)2 is a mixture of spins (⟨S²⟩ is 4.08, against 3.75 for a pure quartet), which makes B2GP-PLYP-D3(BJ) less sure.", "ωB97M-V": 13.0}, {"member": "RuBr(CO)2", "ωB97M-V": 13.4}, {"member": "CoBr(CO)2", "ωB97M-V": 12.1}, {"member": "RhBr(CO)2", "ωB97M-V": 13.1}, {"member": "IrBr(CO)2", "ωB97M-V": 13.3}, {"member": "PtBr(CO)2", "ωB97M-V": 13.5}]}]}